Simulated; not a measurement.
{"formula": "BaRh(PO4)2", "space_group": "C2/m", "property": "electronic permittivity and Born charges", "method": {"name": "HSE06 perturbation theory, with the ions held, on the structure from r²SCAN, in its magnetic order", "program": "dft", "known_error": "In our tests of HSE06 on 15 magnetic insulators, beside four in which it gave no value or didn't finish, the electronic permittivity was typically 6% from the measured one, and no crystal's mean error was much over 10%, except in two compounds of Eu, whose values were 20 and 51% too high, but no tested crystal had a moment on a 4d or 5d metal."}, "notes": ["HSE06, or a U, can also open a gap in a crystal that is really a metal, and an insulator's response then doesn't apply to it.", "The indices and the reflectance, at normal incidence, hold well below the gap and above the vibrations, and the polarisability is by Clausius and Mossotti's relation. A single permittivity is a mean over directions, and the single index and the reflectance follow from the mean electronic permittivity. The principal indices are listed lowest first, and the birefringence is their spread.", "Tensors have x along a and y in the plane of a and b, and a Born tensor is that of the atom at its site's listed position, with a row for each direction of the field. An element's sites are numbered in the structure's order.", "The structure's stability wasn't tested in HSE06.", "The remaining notes are on the crystal's structure and ground state.", "Without a U, r²SCAN can turn an insulating oxide or halide with moments into a metal.", "r²SCAN can give a metal moments that are too large, or that the real one lacks, and can choose the wrong order."], "caution": "Some of these results are doubtful; see the notes after them.", "structure": {"cell": {"a": 8.052, "b": 5.207, "c": 7.771, "beta": 95.46}, "sites": [["Ba", "2a", 0, 0, 0], ["Rh", "2c", 0, 0, 0.5], ["P", "4i", 0.3729, 0, 0.699], ["O", "4i", 0.2424, 0, 0.5419], ["O", "4i", 0.3135, 0, 0.8779], ["O", "8j", 0.0149, 0.258, 0.3136]], "relaxed_in": "r²SCAN", "starting_structure": "a calculated one from the Alexandria database"}, "values": {"electronic_permittivity": 3.85, "refractive_index": 1.96, "principal_refractive_indices": [1.847, 1.939, 2.092], "birefringence": 0.244, "reflectance_below_the_gap": 0.105, "electronic_polarisability_Å3_per_formula_unit": 18.9, "electronic_permittivity_tensor": [[3.7, 0, -0.13], [0, 4.37, 0], [-0.13, 0, 3.47]], "born_charges_e": [{"site": "Ba", "mean": 2.88, "tensor": [[2.44, 0, -0.21], [0, 2.31, 0], [-0.38, 0, 3.9]]}, {"site": "Rh", "mean": 4.38, "tensor": [[4.76, 0, -0.81], [0, 5.23, 0], [0.2, 0, 3.15]]}, {"site": "P", "mean": 4.47, "tensor": [[4.53, 0, 1.43], [0, 5.73, 0], [-0.8, 0, 3.15]]}, {"site": "O1", "mean": -1.88, "tensor": [[-3.36, 0, -1.58], [0, -1.08, 0], [-0.65, 0, -1.21]]}, {"site": "O2", "mean": -1.95, "tensor": [[-1.8, 0, 0.22], [0, -1.7, 0], [0.7, 0, -2.35]]}, {"site": "O3", "mean": -2.13, "tensor": [[-1.49, -0.98, 0.22], [-1.06, -3.36, 0.84], [0.42, 0.61, -1.56]]}]}, "ground_state": {"method": "r²SCAN", "program": "dft", "energy_above_hull_meV_per_atom": 18, "magnetic_order": "ferromagnetic", "kind_of_order_is_decided_in_this_method": false}, "notes_on_the_results": {"notes": ["The crystal has no gap in r²SCAN, and a separate run found one of 1.04 eV in HSE06.", "Where the gap without exact exchange is narrow or closed, as it is here, HSE06's electronic permittivity can be far off.", "The remaining notes are on the crystal's structure and ground state.", "The magnetic order is undecided, since the lowest states are too close to rank with confidence.", "The ground state's Fermi level lies about 0.5 eV below a gap of about 1.5 eV, with 1 hole between them for every 12 atoms.", "The ground state leaves out spin–orbit coupling, which is strong on Rh, and can change or remove the moments, and with them the order and any gap."]}, "run_times": {"this_property": ["HSE06 single point (12 atoms, 48 k-points, spin-polarised): 31 s on 16 vCPUs (AMD EPYC).", "HSE06 DFPT permittivity and Born charges with their ground state (12 atoms, 48 k-points, 256-point k-mesh for the field's response in a reduced basis, 320-point k-mesh for the sum of the electric susceptibility, 18-point k-mesh for the exact exchange in that response, spin-polarised): 55 min on 32 vCPUs (AMD EPYC).", "Together these used 29 vCPU-hours."]}}